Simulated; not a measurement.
{"material": "amorphous SiO₂/largely crystalline HfO₂ with an oxide layer of Sm, at 10.9×10¹⁴ cations/cm²", "family": "thinner and thicker dipole layers between amorphous silica and largely crystalline hafnia", "design": {"dopant": "Sm", "codopant": null, "share": 50, "cations": 12}, "added_cations_1e14_per_cm2": {"Sm": 10.88}, "method": "Learned potentials made this structure. NEP89 quenched the two films, and PET-MAD relaxed them, and then, with every mass set to 25 u, melted the middle of the stack at 5000 K, held it at 3200 K for 4.5 ps, cooled it to 1400 K in 9 ps and then to 100 K, and relaxed it. r²SCAN in our DFT code at 500 eV (PAW, Γ point, dipole correction) then relaxed it for up to 12 steps, towards 0.12 eV/Å. Atoms tagged 0 stayed where the potentials put them, and those tagged 2 moved as one body. The undoped stacks' and crystalline oxides' values were calculated beforehand in our DFT code, with the same PAW files. A threshold shift is the vacuum step of a blank, which is the same stack with a layer of HfO₂, less this stack's. The learned potential is poor for open 4f shells, so it melted Y in place of Sm, and only the DFT relaxation tells the two apart. There Sm is trivalent, with its 4f electrons held in the core, so their levels are left out of the gap. The blank's layer has as many cations as this one. What HSE06 adds to the blank is taken from a blank with eight. No cell was tested for whether bonds still join the silica to the hafnia.", "check_against_measurements": "At this dose the method failed its check. With La, Al and Y, mean shifts from the blank were 0.37 V off, where predicting no shift gives 0.29, though the three came out in the measured order. From the stack with no layer, which wasn't the check's zero, they were 0.20 V off. The measured values were interpolated or scaled from other doses, and the other elements and quantities are unchecked at this one. No measured shift was compared for Sm.", "limits": "There is no silicon channel, gate metal or fixed charge, and the layer was put at the interface by hand. The potentials have no explicit long-range electrostatics. PET-MAD's energies favour large dipoles more than r²SCAN's do, so it probably exaggerates differences between layers. The slab's free faces can set its gap. The melt's height is fixed by an assumed volume for each oxide, which the added thickness mostly repeats.", "note": "This is one small glass. Its step scatters from glass to glass by 0.6 to 1.2 V, depending on the layer, so only the mean of many is a prediction. A state's shares are as our DFT code divides it among the atoms, and another division would give other shares.", "caution": "Some of these results are doubtful; see the notes after them.", "zero_of_the_shifts": "The blank only adds HfO₂ to HfO₂, which should shift nothing, yet its vacuum step lies 0.41 ± 0.05 V from that of the stack with no layer, for an unknown cause. So the zero of these shifts is unsure by about that much, and those from the blank were mostly more negative than the measured ones.", "threshold_shift_of_all_cells_V": {"mean": -0.687, "standard_error": 0.083, "cells": 125, "mean_from_the_stack_with_no_layer": -0.275}, "r2SCAN": {"vacuum_step_hafnia_less_silica_eV": -0.94, "slab_gap_eV": 4.016, "highest_filled_state_shares": {"O": 0.95, "Si": 0.0, "Hf": 0.02, "Sm": 0.03}, "lowest_empty_state_shares": {"O": 0.47, "Si": 0.07, "Hf": 0.01, "Sm": 0.45}, "threshold_shift_V": -0.864, "largest_force_left_eV_per_angstrom": 0.32, "dopants": {"Sm": {"effective_coordination_number": 5.42, "oxygen_bond_angstrom": 2.328, "share_of_its_oxygens_on_Si": 0.4, "share_of_its_oxygens_on_Hf": 0.57}}, "Si_O_Si_bridges": 41, "oxygens_on_one_Si": 14, "O_O_bonds": 0}, "structure_from_the_learned_potentials": {"cell_angstrom": [10.5, 10.5, 31.0], "elements": "O O Si O O O O Si O O O Si O O O Si O Si Si O O O O O O O Si O Si Si O O O Si O O Si O Si O Si O O O O Si O O Si O Si O O O O Si O O Si O O Si Si O O Si Si O Si Si O O O O Hf O O O O O O O O O Hf Hf O Hf Hf O O Hf O Hf O O O Hf O Hf Hf O O O O O O Hf Hf O O O Hf Hf O O Hf O Hf O O Hf O O O Hf O O O O Hf Hf O Hf O O O Hf O O O O Hf Hf O Sm O O O Sm Sm Sm O Sm Sm Sm O Sm O O Sm O O Sm O Sm O O O Sm O O O O", "tags": "100010011000011001001011001001101010111110011001111100111000010011110011221211122212221211122112112121212221221112121211222212211112221121112121111111111111111111111111111111", "positions_angstrom": [[3.652, 8.943, 10.306], [10.329, 9.98, 5.656], [3.38, 1.358, 6.359], [6.757, 5.049, 8.553], [8.821, 9.676, 9.417], [6.169, 8.656, 5.856], [4.841, 9.188, 8.038], [2.235, 9.324, 11.008], [6.841, 4.922, 13.325], [3.032, 5.545, 5.431], [8.821, 7.913, 5.732], [7.364, 7.682, 6.4], [7.902, 3.769, 6.584], [8.328, 7.367, 10.541], [3.025, 2.394, 10.608], [0.332, 0.782, 6.475], [10.494, 8.426, 7.765], [4.08, 2.124, 9.389], [10.331, 9.633, 8.854], [9.469, 2.91, 8.58], [9.36, 4.46, 11.002], [4.723, 3.605, 9.181], [5.796, 5.482, 11.004], [4.978, 0.796, 9.888], [10.488, 4.592, 6.876], [1.016, 7.548, 5.466], [10.126, 3.532, 9.944], [3.54, 8.05, 6.094], [9.413, 3.357, 7.02], [5.533, 5.844, 12.619], [9.178, 2.103, 13.026], [0.295, 0.471, 8.078], [10.373, 2.041, 10.692], [10.304, 8.426, 6.134], [6.134, 7.282, 13.013], [1.853, 0.997, 6.039], [0.628, 9.099, 13.301], [8.281, 7.382, 15.382], [2.772, 1.74, 12.064], [4.142, 5.285, 13.16], [10.472, 1.515, 12.224], [9.912, 2.078, 6.152], [6.963, 6.157, 6.096], [6.793, 3.094, 10.645], [0.875, 4.456, 9.347], [3.625, 4.202, 6.197], [1.872, 6.428, 7.597], [4.527, 1.479, 15.617], [7.74, 8.41, 9.509], [1.016, 9.44, 9.957], [6.052, 4.318, 9.865], [2.62, 0.181, 11.809], [3.558, 1.579, 7.966], [3.666, 2.724, 5.508], [5.207, 7.728, 16.334], [4.934, 9.652, 9.579], [3.938, 2.075, 13.148], [4.324, 0.111, 5.892], [2.386, 6.914, 6.113], [5.187, 4.408, 6.565], [7.48, 7.823, 7.999], [9.75, 6.919, 14.95], [4.714, 9.126, 6.437], [2.556, 3.998, 7.421], [0.38, 6.962, 16.141], [6.566, 4.068, 14.709], [5.111, 1.418, 14.157], [1.362, 2.231, 12.756], [6.7, 4.818, 6.942], [1.29, 4.928, 7.833], [7.899, 3.97, 15.585], [6.378, 9.136, 10.1], [6.391, 5.711, 25.504], [1.141, 8.465, 23.744], [1.363, 5.513, 17.68], [1.133, 5.737, 23.553], [7.917, 7.551, 19.651], [1.242, 2.088, 19.849], [6.464, 1.829, 21.335], [4.645, 8.467, 23.732], [4.644, 0.492, 23.547], [6.392, 0.461, 25.5], [2.381, 3.66, 18.083], [2.889, 5.712, 25.498], [9.894, 9.585, 24.041], [8.14, 1.748, 25.137], [2.808, 7.166, 21.365], [8.14, 6.997, 25.134], [1.204, 0.661, 21.415], [2.588, 0.242, 17.445], [4.42, 2.067, 19.58], [4.641, 1.75, 25.131], [4.64, 3.215, 23.742], [4.637, 0.79, 21.367], [6.232, 4.644, 21.776], [9.891, 8.15, 25.569], [6.78, 10.191, 16.759], [8.127, 0.688, 21.492], [6.389, 8.152, 25.556], [4.637, 5.98, 21.388], [4.641, 7.002, 25.126], [1.45, 3.12, 15.515], [6.389, 2.902, 25.565], [2.932, 1.87, 21.65], [1.137, 3.213, 23.741], [9.888, 5.708, 25.504], [8.147, 8.462, 23.744], [2.972, 8.613, 19.995], [9.886, 4.332, 24.034], [9.888, 2.9, 25.562], [6.23, 7.227, 21.661], [10.008, 4.59, 21.935], [10.089, 3.34, 20.26], [2.888, 4.333, 24.034], [9.827, 9.864, 21.826], [2.894, 8.151, 25.555], [6.339, 8.573, 20.208], [9.894, 0.459, 25.513], [8.263, 3.682, 17.62], [4.728, 7.404, 19.565], [2.888, 2.901, 25.561], [2.894, 9.584, 24.03], [8.147, 0.486, 23.556], [4.642, 5.737, 23.549], [10.159, 7.132, 21.105], [1.139, 1.748, 25.133], [2.896, 0.46, 25.498], [9.344, 1.833, 16.323], [4.671, 9.949, 19.738], [6.406, 9.844, 21.868], [2.889, 3.368, 20.083], [6.391, 4.333, 24.036], [8.137, 3.208, 23.741], [1.138, 6.999, 25.133], [7.945, 10.237, 19.678], [1.827, 7.461, 18.571], [8.138, 5.736, 23.552], [1.139, 5.971, 21.526], [2.891, 4.593, 21.864], [2.998, 9.824, 21.824], [1.136, 0.49, 23.552], [1.295, 9.784, 19.949], [6.398, 9.584, 24.03], [8.354, 0.571, 17.609], [4.384, 4.802, 19.728], [9.771, 8.797, 19.755], [10.435, 10.406, 12.495], [2.916, 5.675, 16.472], [9.816, 1.862, 21.573], [4.862, 0.748, 17.63], [9.96, 3.365, 14.815], [1.341, 9.014, 16.78], [8.376, 4.274, 19.796], [3.254, 4.231, 14.878], [6.186, 3.476, 19.825], [4.953, 6.02, 17.471], [9.391, 2.151, 18.761], [6.501, 8.535, 14.993], [9.79, 5.492, 14.12], [6.684, 4.823, 18.028], [8.601, 6.08, 12.174], [6.313, 2.583, 13.969], [5.908, 0.2, 13.464], [8.147, 6.003, 21.287], [1.094, 4.841, 19.834], [7.208, 1.659, 12.074], [6.889, 2.095, 18.038], [1.67, 8.405, 12.218], [10.157, 4.457, 17.339], [1.097, 1.96, 17.432], [5.305, 4.472, 15.597], [10.008, 7.919, 13.574], [9.979, 9.794, 17.68], [1.245, 9.545, 14.694]]}, "structure_after_r2SCAN": {"cell_angstrom": [10.5, 10.5, 31.0], "elements": "O O Si O O O O Si O O O Si O O O Si O Si Si O O O O O O O Si O Si Si O O O Si O O Si O Si O Si O O O O Si O O Si O Si O O O O Si O O Si O O Si Si O O Si Si O Si Si O O O O Hf O O O O O O O O O Hf Hf O Hf Hf O O Hf O Hf O O O Hf O Hf Hf O O O O O O Hf Hf O O O Hf Hf O O Hf O Hf O O Hf O O O Hf O O O O Hf Hf O Hf O O O Hf O O O O Hf Hf O Sm O O O Sm Sm Sm O Sm Sm Sm O Sm O O Sm O O Sm O Sm O O O Sm O O O O", "tags": "100010011000011001001011001001101010111110011001111100111000010011110011221211122212221211122112112121212221221112121211222212211112221121112121111111111111111111111111111111", "positions_angstrom": [[3.716, 8.854, 10.262], [10.329, 9.98, 5.656], [3.38, 1.358, 6.359], [6.757, 5.049, 8.553], [8.82, 9.728, 9.407], [6.169, 8.656, 5.856], [4.841, 9.188, 8.038], [2.272, 9.194, 10.92], [6.815, 5.011, 13.121], [3.032, 5.545, 5.431], [8.821, 7.913, 5.732], [7.364, 7.682, 6.4], [7.902, 3.769, 6.584], [8.369, 7.398, 10.48], [2.928, 2.334, 10.537], [0.332, 0.782, 6.475], [10.494, 8.426, 7.765], [4.052, 2.141, 9.38], [10.331, 9.633, 8.854], [9.469, 2.91, 8.58], [9.554, 4.237, 11.119], [4.723, 3.605, 9.181], [5.756, 5.533, 10.857], [4.979, 0.804, 9.9], [10.488, 4.592, 6.876], [1.016, 7.548, 5.466], [10.23, 3.412, 9.925], [3.54, 8.05, 6.094], [9.413, 3.357, 7.02], [5.434, 5.849, 12.454], [9.032, 1.724, 12.639], [0.295, 0.471, 8.078], [10.522, 1.848, 10.464], [10.304, 8.426, 6.134], [5.84, 7.341, 12.848], [1.853, 0.997, 6.039], [0.667, 8.936, 13.112], [8.162, 7.171, 15.109], [2.667, 1.621, 11.97], [4.09, 5.15, 12.941], [10.399, 1.224, 11.949], [9.912, 2.078, 6.152], [6.963, 6.157, 6.096], [6.825, 3.101, 10.56], [0.911, 4.418, 9.333], [3.625, 4.202, 6.197], [1.872, 6.428, 7.597], [4.574, 1.7, 15.426], [7.759, 8.441, 9.482], [1.072, 9.374, 9.865], [6.053, 4.314, 9.832], [2.636, 0.057, 11.714], [3.558, 1.579, 7.966], [3.666, 2.724, 5.508], [4.897, 8.123, 16.285], [4.945, 9.646, 9.569], [3.835, 2.023, 13.001], [4.324, 0.111, 5.892], [2.386, 6.914, 6.113], [5.187, 4.408, 6.565], [7.48, 7.823, 7.999], [9.716, 6.83, 14.864], [4.714, 9.126, 6.437], [2.556, 3.998, 7.421], [0.29, 6.94, 16.075], [6.628, 4.026, 14.417], [5.09, 1.466, 13.953], [1.209, 1.989, 12.639], [6.7, 4.818, 6.942], [1.29, 4.928, 7.833], [8.002, 3.826, 15.192], [6.434, 9.246, 10.097], [6.609, 5.564, 25.143], [1.359, 8.318, 23.382], [1.466, 5.378, 17.442], [1.351, 5.59, 23.191], [8.091, 7.426, 19.219], [1.459, 1.982, 19.492], [6.684, 1.653, 20.993], [4.863, 8.32, 23.371], [4.862, 0.344, 23.186], [6.61, 0.314, 25.138], [2.603, 3.585, 17.665], [3.107, 5.565, 25.137], [10.112, 9.438, 23.68], [8.358, 1.6, 24.775], [3.039, 7.034, 21.106], [8.358, 6.849, 24.773], [1.4, 0.561, 21.069], [2.874, 0.046, 17.125], [4.596, 1.914, 19.235], [4.859, 1.602, 24.769], [4.858, 3.068, 23.38], [4.849, 0.674, 21.041], [6.41, 4.506, 21.442], [10.109, 8.002, 25.207], [7.058, 10.104, 16.343], [8.362, 0.506, 21.116], [6.607, 8.005, 25.194], [4.844, 5.852, 21.056], [4.859, 6.854, 24.764], [1.515, 2.907, 15.196], [6.607, 2.755, 25.204], [3.139, 1.742, 21.3], [1.355, 3.065, 23.38], [10.106, 5.56, 25.143], [8.365, 8.314, 23.382], [3.181, 8.498, 19.749], [10.104, 4.184, 23.673], [10.106, 2.753, 25.2], [6.429, 7.105, 21.31], [10.26, 4.433, 21.57], [10.292, 3.193, 19.881], [3.106, 4.186, 23.673], [10.053, 9.718, 21.441], [3.112, 8.004, 25.194], [6.559, 8.45, 19.871], [10.112, 0.312, 25.152], [8.436, 3.579, 17.216], [4.916, 7.297, 19.278], [3.107, 2.754, 25.2], [3.112, 9.437, 23.669], [8.365, 0.339, 23.195], [4.86, 5.589, 23.187], [10.418, 7.002, 20.744], [1.357, 1.601, 24.772], [3.114, 0.313, 25.136], [9.46, 1.763, 15.935], [4.892, 9.809, 19.456], [6.67, 9.687, 21.523], [3.094, 3.243, 19.69], [6.609, 4.186, 23.674], [8.356, 3.061, 23.38], [1.356, 6.851, 24.771], [8.171, 10.102, 19.269], [1.941, 7.304, 18.424], [8.356, 5.589, 23.191], [1.372, 5.827, 21.175], [3.112, 4.44, 21.49], [3.215, 9.69, 21.507], [1.355, 0.342, 23.191], [1.572, 9.736, 19.603], [6.616, 9.437, 23.669], [8.618, 0.465, 17.235], [4.554, 4.725, 19.34], [10.081, 8.618, 19.224], [10.433, 10.131, 12.208], [2.935, 5.796, 16.169], [10.018, 1.725, 21.202], [5.091, 0.503, 17.309], [10.078, 3.179, 14.298], [1.951, 8.686, 16.367], [8.603, 4.13, 19.405], [3.343, 4.055, 14.764], [6.392, 3.341, 19.446], [5.071, 6.035, 17.218], [9.607, 1.993, 18.393], [6.39, 8.549, 14.746], [9.915, 5.433, 14.014], [6.906, 4.785, 17.654], [8.672, 6.004, 12.111], [6.259, 2.602, 13.61], [5.78, 0.152, 13.327], [8.383, 5.878, 20.908], [1.307, 4.686, 19.486], [7.054, 1.277, 11.637], [7.133, 1.982, 17.652], [1.706, 8.196, 12.055], [10.312, 4.35, 17.051], [1.216, 1.655, 17.069], [5.461, 4.543, 15.368], [10.017, 7.851, 13.505], [10.393, 9.859, 17.23], [1.412, 9.504, 14.383]]}, "notes_on_the_results": {"known_limit": "Where our DFT code holds a lanthanide's 4f shell in the core, it uses pslibrary's PAW files with an added f projector. That projector was set by agreement with VASP, so a repeat in VASP isn't wholly independent. "}, "run_times": ["melt and quench of 2 cells with the learned potential PET-MAD, 64 runs (174 atoms): 2,109 to 6,602 s each on 4 vCPUs (AMD EPYC, Intel Xeon).", "r²SCAN relaxation in our DFT code, 126 runs (174 atoms): 210 to 1,578 s each on 16 vCPUs (AMD EPYC, Intel Xeon).", "HSE06 single point in our DFT code, 4 runs (174 atoms): 785 to 1,140 s each on 16 vCPUs (AMD EPYC, Intel Xeon)."]}